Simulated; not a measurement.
{"formula": "NiFe2S4", "space_group": "Fd-3m", "property": "band gap", "method": {"name": "HSE06, without phonons or spin–orbit coupling", "program": "dft", "known_error": "In our tests HSE06 left no gap in two magnets that are measured to have one of about 1 eV or more."}, "notes": ["The calculation keeps the crystal's symmetry, so it could miss a gap that needs orbitals or charges to order, or atoms to pair.", "The remaining notes are on the crystal's structure and ground state.", "Without a U, r²SCAN can turn an insulating sulfide or selenide with moments into a metal, as r²SCAN did GaV₄S₈ in our tests, though most such metals had no gap in HSE06 either.", "r²SCAN can give a metal moments that are too large, or that the real one lacks, and can choose the wrong order."], "caution": "Some of these results are doubtful; see the notes after them.", "structure": {"origin_choice": 2, "cell": {"a": 9.416}, "sites": [["Ni", "8a", 0.125, 0.125, 0.125], ["Fe", "16d", 0.5, 0.5, 0.5], ["S", "32e", 0.2565, 0.2565, 0.2565]], "relaxed_in": "r²SCAN", "starting_structure": "a guess, made by putting other elements into another crystal's structure, and relaxing or resizing it with learned potentials"}, "values": {"band_gap_eV": 0.0}, "ground_state": {"method": "r²SCAN", "program": "dft", "energy_above_hull_meV_per_atom": 67, "band_gap_eV": 0.0, "magnetic_order": "antiferromagnetic"}, "notes_on_the_results": {"notes": ["The moments change markedly in HSE06: one on Fe is 2.80 μB, against 1.79 μB in r²SCAN.", "The remaining notes are on the crystal's structure and ground state.", "In its magnetic order, a distortion shifts atoms by up to 0.08 Å, which is averaged out in the structure that is given."]}, "run_times": {"this_property": ["HSE06 single point with band energies, 2 runs (28 atoms, 32 k-points, bands at 4 k-points, spin-polarised): 2.6 to 3.4 min each on 32 vCPUs (AMD EPYC).", "PBEsol+U single point, 8 runs (28 atoms, 8 k-points, spin-polarised): 19 to 32 s each on 4 vCPUs (AMD EPYC), summing to 3.4 min.", "PBEsol+U search for the lowest filling of the orbitals (28 atoms, 8 k-points, spin-polarised, light settings): 6.6 min on 4 vCPUs (AMD EPYC).", "Together these used 3.9 vCPU-hours."]}}